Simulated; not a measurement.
{"formula": "V3Cr3Ge2", "space_group": "R32", "property": "magnetic ground state among collinear orders", "method": {"name": "r²SCAN", "program": "dft", "known_error": "On metals of V to Ni other than oxides and halides in our tests, it told rightly whether a magnet has a net moment or is an antiferromagnet in 82 of 96, made strong magnets' net moments 14% too large on average, and gave moments to 13 of 22 that have no magnetic order. Its competing phases and elements may have used any of our builds. Put on one zero, their energies agreed within 0.13 meV per atom in nine of ten, but about one magnetic run in fifty ended in another state."}, "notes": ["The moments are spins alone, and a site's is that within a sphere whose radius is about 0.4 of its atom's shortest bond.", "The polarisation is averaged over about 0.1 eV.", "Moments that are too large can reverse the polarisation's sign, as they do in iron.", "r²SCAN puts the magnetic metals Cr, Fe and Co too low in energy beside many of their compounds, so one that has been made can seem unstable, most of all where that element is among its competing phases.", "In our tests r²SCAN made most magnetic metals' net moments too large, a few by over half. A weak moment can be several times too large, and even a large one may not be real."], "caution": "Some of these results are doubtful; see the notes after them.", "values": {"magnetic_order": "ferrimagnetic", "kind_of_order_is_decided_in_this_method": false, "net_moment_μB_per_formula_unit": 0.64, "magnetisation_T": 0.074, "site_moments_μB": {"V": -0.53, "Cr": 0.83}, "spin_polarisation_at_fermi_level_percent": 31, "list_of_orders": [{"order": "the ground state's order (spins opposed in all of the Cr–V pairs at 2.32 Å and none of the V–V pairs at 2.83 Å)", "energy_meV_per_magnetic_atom": 0}, {"order": "spins opposed in all of the Cr–V pairs at 2.32 Å and 2/3 of the V–V pairs at 2.83 Å (0.3 μB on V)", "energy_meV_per_magnetic_atom": 0.6}, {"order": "no moments", "energy_meV_per_magnetic_atom": 2.7}]}, "structure": {"cell": {"a": 6.563, "c": 8.074}, "sites": [["V", "9d", 0.751, 0, 0], ["Cr", "9e", 0.2505, 0, 0.5], ["Ge", "6c", 0, 0, 0.2522]], "relaxed_in": "r²SCAN", "starting_structure": "a calculated one, made by putting other elements into a structure from the Materials Project or the Crystallography Open Database and relaxing it with the learned potential PET-OMat"}, "ground_state": {"method": "r²SCAN", "program": "dft", "energy_above_hull_meV_per_atom": 41}, "notes_on_the_results": {"notes": ["By their coarse meshes of k-points, the list's energies can be several meV off.", "The magnetic order is undecided, since the lowest states are too close to rank with confidence. One of them has a net moment of 0.2 μB per formula unit, and the values are for another. Spins are opposed in all of the Cr–V pairs at 2.32 Å and in none of the V–V pairs at 2.83 Å. DFT often gives a metal weak moments that the real one lacks, so this one's may not be real.", "No state is clearly lower than this one, of those found from 19 collinear starts. The list's distances and energies, per V or Cr atom, are from rougher runs with fewer k-points, on the structure relaxed from parallel spins. Some spins of a parallel start turned over by themselves, so there is no relaxed parallel state to compare with."]}}